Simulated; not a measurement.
{"formula": "Co2Ni", "space_group": "P-3m1", "property": "relaxed structure and formation energy", "method": {"name": "r²SCAN", "program": "dft", "known_error": "On magnetic metals in our tests, it missed measured formation enthalpies by 0.08 eV per atom and volumes by 2% on average. Its competing phases and elements may have used any of our builds. Put on one zero, their energies agreed within 0.13 meV per atom in nine of ten, but about one magnetic run in fifty ended in another state."}, "notes": ["A learned potential took the relaxation's first steps, and DFT finished it. No distortion of lower symmetry was looked for, except any that an order of spins or orbitals brings, so the crystal may be unstable against one.", "The hull is built from a list of measured and predicted phases of these elements, in the same method. Most of those were relaxed by a learned potential and then loosely by DFT, which in a few left the potential's cell as it was.", "In our tests the cohesive energies of 22 transition metals missed by 0.4 eV per atom on average, and a compound carries its elements' errors in proportion.", "The states at the Fermi level are averaged over about 0.1 eV.", "The formation energy is relative to ferromagnetic fcc Co (lower in r²SCAN than its usual form) and ferromagnetic fcc Ni.", "r²SCAN puts the magnetic metals Cr, Fe and Co too low in energy beside many of their compounds, so one that has been made can seem unstable, most of all where that element is among its competing phases. In our tests, the formation energies of CoSb, Co₂P, Zr₂Co, HfCo₂, FeGe, FeSi and Cr₃Si lay about 0.1 to 0.2 eV per atom above measured ones, but those of Pt's alloys with Cr or Fe (CrPt₃, FePt, FePt₃ and Fe₃Pt) lay about as far below.", "r²SCAN can give a metal moments that are too large, or that the real one lacks, and can choose the wrong order."], "structure": {"cell": {"a": 2.462, "c": 6.068}, "sites": [["Co", "2d", "1/3", "2/3", 0.3356], ["Ni", "1a", 0, 0, 0]], "relaxed_in": "r²SCAN", "before_relaxation": {"source": "a calculated one from the Alexandria database", "space_group": "P-3m1", "cell": {"a": 2.49, "c": 6.1}, "sites": [["Co", "2d", "1/3", "2/3", 0.3368], ["Ni", "1a", 0, 0, 0]]}}, "values": {"formation_energy_eV_per_atom": 0.017, "energy_above_hull_meV_per_atom": 39, "cohesive_energy_eV_per_atom": 4.69, "band_gap_eV": 0.0, "states_at_fermi_level_per_eV_per_atom": 0.82, "unenhanced_sommerfeld_coefficient_mJ_per_K2_per_mol_of_atoms": 1.93, "density_g_per_cm3": 9.2, "volume_Å3_per_atom": 10.62, "magnetic_order": "ferromagnetic", "kind_of_order_is_decided_in_this_method": true, "net_moment_μB_per_formula_unit": 4.3, "dimensions_of_bonding": 3, "is_polar": false, "nearest_neighbours_Å": {"Co–Co": 2.45, "Ni–Ni": 2.46}, "neighbours": {"Co": "9 Co (3 at 2.45 and 6 at 2.46 Å) and 3 Ni at 2.48 Å [cuboctahedron]", "Ni": "6 Ni at 2.46 Å and 6 Co at 2.48 Å [cuboctahedron]"}, "lowest_mixture_of_other_formulas": [{"formula": "Co3Ni", "space_group": "P6_3/mmc", "share_of_atoms": 0.667, "formation_energy_eV_per_atom": -0.021, "structure_is_from": "the Materials Project"}, {"formula": "CoNi", "space_group": "Pmma", "share_of_atoms": 0.333, "formation_energy_eV_per_atom": -0.024, "structure_is_from": "our own calculations"}], "energy_above_that_mixture_meV_per_atom": 39}, "notes_on_the_results": {"notes": ["Another structure of this formula, one from Alexandria in space group Cmcm, lies 24 meV per atom below the crystal. That structure has a formation energy of −0.007 eV per atom and 10.6 Å³ per atom, and is listed with 6 atoms in its primitive cell. On its own mesh of k-points, that structure's gap is zero in r²SCAN."]}, "run_times": {"relaxation_and_ground_state": ["The learned potential PET-OMat, first guess at the structure, which DFT may not use (3 atoms): 9 s on 4 vCPUs (AMD EPYC).", "r²SCAN single point, 16 runs: from 4 s (3 atoms, 243 k-points, spin-polarised) to 24 s (6 atoms, 1,600 k-points, spin-polarised) on 4 vCPUs (AMD EPYC), summing to 2.6 min.", "r²SCAN single point (12 atoms, 384 k-points, spin-polarised, light settings): 14 s on 16 vCPUs (AMD EPYC).", "r²SCAN relaxation (3 atoms, 1,125 k-points, spin-polarised, 5 steps): 14 s on 4 vCPUs (AMD EPYC).", "r²SCAN relaxation, 5 runs (spin-polarised): from 9 s (6 atoms, 576 k-points, 7 steps) to 23 s (12 atoms, 300 k-points, 6 steps) on 16 vCPUs (AMD EPYC), summing to 75 s.", "r²SCAN single point with band energies (3 atoms, 6,561 k-points, bands at 639 k-points, spin-polarised): 11 s on 16 vCPUs (AMD EPYC).", "Together these used 39 vCPU-minutes."]}}